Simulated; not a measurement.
{"formula": "Cs2Zr(PO4)2", "space_group": "P-3m1", "property": "spin–orbit splittings at the band edges", "method": {"name": "r²SCAN with spin–orbit coupling", "program": "dft", "known_error": "In our tests on 11 semiconductors with no atom heavier than tellurium, r²SCAN's split-off energies were typically 5% under the measured ones (in Carrier and Wei, arXiv:cond-mat/0403409), while its gaps are usually too narrow, and its spin splittings have had only one test against measurement (Sakano et al., arXiv:1205.3005)."}, "notes": ["The bands, and so the gap, were made self-consistent with spin–orbit coupling, with no atom moved.", "The crystal has an inversion, which with time reversal keeps every level twofold, so no band's spins are split.", "The remaining notes are on the crystal's structure and ground state.", "The gap in r²SCAN is typically 20 to 30% too narrow, by our tests."], "structure": {"cell": {"a": 5.463, "c": 9.43}, "sites": [["Cs", "2d", "1/3", "2/3", 0.3386], ["Zr", "1a", 0, 0, 0], ["P", "2d", "1/3", "2/3", 0.817], ["O", "2d", "1/3", "2/3", 0.6567], ["O", "6i", 0.1799, 0.8201, 0.8735]], "relaxed_in": "r²SCAN", "starting_structure": "a calculated one, made by putting other elements into a structure from the Materials Project or the Crystallography Open Database and relaxing it with the learned potential PET-OMat"}, "values": {"r²SCAN_gap_without_the_coupling_eV": 4.83, "r²SCAN_gap_with_the_coupling_eV": 4.82, "valence_top_at": "Γ", "conduction_bottom_at": "Γ", "valence_spin_splitting_meV": 0, "valence_spin_splitting_coefficient_α_eV_Å": 0, "conduction_spin_splitting_meV": 0, "conduction_spin_splitting_coefficient_α_eV_Å": 0}, "ground_state": {"method": "r²SCAN", "program": "dft", "energy_above_hull_meV_per_atom": 0, "magnetic_order": "none"}, "notes_on_the_results": {"notes": ["Without the coupling, the valence edge at L has three levels within 217 meV. With it, the second pair of levels there lies 182 meV lower than the first, and the third 218 meV lower. The closest fit to one threefold level has a split-off energy of 11 meV. That doesn't count as a value, since unrelated levels can fit so small an energy by chance.", "Without the coupling, the conduction edge isn't a threefold level that lies clear of the other bands, so it gets no split-off energy.", "The remaining notes are on the crystal's structure and ground state.", "The crystal's relaxation began in space group P-3 with 13 atoms in the primitive cell, and ended within 0.03 Å of the higher symmetry of space group P-3m1."]}, "run_times": {"this_property": ["r²SCAN+SOC single point with band energies (13 atoms, 48 k-points, with a search for the band edges over many further k-points): 19 s on 16 vCPUs (Intel Xeon)."]}}